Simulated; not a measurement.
{"formula": "Cs2PaI5F", "space_group": "I4mm", "property": "refractive index and optical absorption", "method": {"name": "r²SCAN+rVV10 by independent particles, moved to HSE06's gap, without excitons, local fields, phonons or spin–orbit coupling", "program": "dft", "known_error": "We have no test on magnets, and in our tests on 54 other crystals with direct gaps over 1.2 eV, it missed the refractive index measured below the gap by 3% on average."}, "notes": ["Spin–orbit coupling, which is left out, splits a partly filled f shell, and may change the gap and this spectrum markedly.", "The onsets share the error of HSE06's gap. We have no test on such magnets, and in our tests on four magnetic dioxides of actinides HSE06 missed the measured gap by 0.3 eV on average.", "The remaining notes are on the crystal's structure and ground state.", "Few compounds of Pa have been made, so a missing competing phase is likelier than usual.", "A partly filled 5f shell has several states in r²SCAN, and a calculation can end in one that is up to 0.1 eV per atom above the lowest, with another gap and another ranking of the magnetic orders.", "r²SCAN puts the filled 5f levels of protactinium too high and the empty ones too low, so the real gap may be much wider than r²SCAN's, as it was by 1.5 to 2 eV in our tests of three dioxides.", "With spin–orbit coupling a gap in r²SCAN+rVV10 is usually too narrow, so it needn't be nearer the real one than the gap without.", "r²SCAN+rVV10 can choose the wrong magnetic order, or give one to a crystal that really has none."], "caution": "Some of these results are doubtful; see the notes after them.", "values": {"refractive_index_at_long_wavelengths": 1.79, "electronic_permittivity": 3.21, "refractive_index_at_589_nm": 1.83, "refractive_index_at_589_nm_by_polarisation": {"across c": 1.84, "along c": 1.81}, "birefringence_at_long_wavelengths": 0.031, "birefringence_at_589_nm": 0.033, "abbe_number": 30, "onset_of_direct_absorption_at_1_per_μm_eV": 4.09, "onset_above_band_gap_eV": 0.87, "onset_of_direct_absorption_at_10_per_μm_eV": 5.33, "direct_absorption_at_589_nm_per_μm": 0, "efficiency_of_an_ideal_solar_cell_0.5_μm_thick_by_direct_absorption_percent": 0.2}, "structure": {"cell": {"a": 8.542, "c": 11.087}, "sites": [["Cs", "4b", 0, 0.5, 0], ["Pa", "2a", 0, 0, 0.2427], ["I", "2a", 0, 0, 0.514], ["I", "8c", 0.2533, 0.2533, 0.2514], ["F", "2a", 0, 0, 0.0567]], "relaxed_in": "r²SCAN+rVV10", "starting_structure": "a calculated one from the Alexandria database"}, "ground_state": {"method": "r²SCAN+rVV10", "program": "dft", "energy_above_hull_meV_per_atom": 48, "magnetic_order": "antiferromagnetic", "kind_of_order_is_decided_in_this_method": false}, "notes_on_the_results": {"notes": ["Every transition is moved up by 2.04 eV, which makes the least direct gap 3.22 eV, as in HSE06. That is also its band gap.", "The transition across r²SCAN+rVV10's least direct gap is forbidden or nearly so: its Kane energy 2|p|²/m is under 0.01 eV. No transition at that point up to 3.0 eV higher has a mean Kane energy of 1 eV.", "Direct absorption that is under 1 per μm, but can still matter in a thick piece, begins at the least direct gap of 3.22 eV.", "Some polarisation reaches 1 per μm at 3.77 eV, but from 4.24 to 4.76 eV none does, and only at 4.84 eV do they all. By axis, it is first reached at 3.77 eV across c and 3.93 eV along c. In between, the strongest absorption falls back to 0.00 per μm, at 4.34 eV.", "Up to 10 eV, the mean ε₂, smoothed by 0.1 eV, has peaks of 2.8 at 6.4 eV and 5.2 at 8.9 eV.", "The shift exceeds the gap that it corrects, so the strength of the absorption near the edge is uncertain. Where that absorption is strong, the index is uncertain too, even at long wavelengths. In a magnet one shift for all transitions is crude, and those within an ion's own shell, which colour many such crystals, are missing. With Pa, spin–orbit coupling could lower the edge by anything from almost nothing to about 1.2 eV, and no value from this spectrum is corrected for that. If p, d or f levels of Pa and I form a band edge, spin–orbit coupling mixes them, which can brighten a weak or forbidden transition, though not one that parity forbids, and can shrink the spread between polarisations. r²SCAN+rVV10 misplaces the f levels of Pa, so the transitions from or to them are unreliable.", "The order of its spins splits polarisations that the given structure makes alike, so the spread of the onsets is unsure, and the birefringence may owe something to that order.", "A weaker band lies below the main absorption, and the onset at 1 per μm may be either's.", "The remaining notes are on the crystal's structure and ground state.", "The ground state's moments on protactinium are the spins alone, without the orbital moments that spin–orbit coupling brings. The real moments on protactinium, and their order, may be quite different, or they may vanish.", "The magnetic order is undecided, since the lowest states are too close to rank with confidence. The spins lie 8.2 Å or more apart and hardly couple, so they would be paramagnetic at all but the lowest temperatures.", "The gap depends on the order: in r²SCAN+rVV10 and on the same k-points, another state, with a net moment of 1.0 μB per formula unit, has a gap that is 0.06 eV narrower."]}, "run_times": {"this_property": ["HSE06 single point with band energies, 2 runs (18 atoms, 8 k-points, bands at 3 k-points, spin-polarised): 5.4 to 7.7 min each on 32 vCPUs (Intel Xeon).", "PBEsol+U single point, 2 runs (18 atoms, 4 k-points, spin-polarised): 25 to 48 s each on 4 vCPUs (Intel Xeon).", "PBEsol+U search for the lowest filling of the orbitals (18 atoms, 4 k-points, spin-polarised, light settings): 31 s on 4 vCPUs (Intel Xeon).", "r²SCAN+rVV10 single point with independent-particle optics, 2 runs (18 atoms, 64 k-points, spin-polarised): 90 s (1 k-point for the optics, 58 empty bands) and 55 min (156 empty bands, k·p interpolation between the k-points) on 16 vCPUs (Intel Xeon).", "Together these used 22 vCPU-hours."]}}